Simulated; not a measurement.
{"formula": "Cs2SnF6", "space_group": "P-3m1", "property": "band gap under pressure", "method": {"name": "r²SCAN, from cells of slightly less and more volume with the shape and atoms relaxed, at 0 K", "program": "dft", "known_error": "In our tests of r²SCAN on nine mostly stiff crystals without moments, the gap's dE/d ln V was on average 1.0 eV from the measured one and its dE/dP 7 meV per GPa, though a soft crystal's error per GPa can be many times that."}, "notes": ["The slopes leave out spin–orbit coupling, which can change them.", "The remaining notes are on the crystal's structure and ground state.", "The gap of a halide in r²SCAN is typically 25 to 35% too narrow, by our tests."], "caution": "The crystal's structure or ground state is in some doubt; see the notes after the results.", "structure": {"cell": {"a": 6.328, "c": 4.998}, "sites": [["Cs", "2d", "1/3", "2/3", 0.3019], ["Sn", "1a", 0, 0, 0], ["F", "6i", 0.1504, 0.8496, 0.7809]], "relaxed_in": "r²SCAN", "starting_structure": "a calculated one from the Materials Project"}, "values": {"gap_slope_with_pressure_meV_per_GPa": 89.9, "gap_slope_with_log_volume_eV": -2.21, "least_direct_gap_slope_with_log_volume_eV": -2.27, "hydrostatic_bulk_modulus_GPa": 24.6}, "ground_state": {"method": "r²SCAN", "program": "dft", "energy_above_hull_meV_per_atom": 0, "band_gap_eV": 6.65, "band_gap_with_spin_orbit_eV": 6.63, "magnetic_order": "none"}, "notes_on_the_results": {"notes": ["With 2% less and more volume (steps of 0.02 in ln V), and the shape and atoms relaxed, the pressure changes by +0.52 and −0.46 GPa, which is a bulk modulus of 24.6 GPa. Each 1% of volume changes a by 0.24% and c by 0.51%.", "The r²SCAN gap changes by +44 meV when squeezed and by −44 meV when stretched, so dE/d ln V is −2.21 eV and dE/dP is 89.9 meV per GPa.", "The least direct gap changes by +45 meV when squeezed and by −45 meV when stretched, so its dE/d ln V is −2.27 eV and its dE/dP is 92.2 meV per GPa.", "The remaining notes are on the crystal's structure and ground state.", "Learned potentials relaxed some other structures of this formula and put them higher, and DFT didn't calculate them, so one may still be lower."]}, "run_times": {"this_property": ["r²SCAN relaxation in a fixed cell, 7 runs (9 atoms, 243 k-points): from 5 s (2 steps) to 7 s (3 steps) on 16 vCPUs (AMD EPYC), summing to 44 s.", "r²SCAN single point with band energies, 3 runs (9 atoms): from 12 s (80 k-points, bands at 52 k-points) to 12 s (60 k-points, bands at 51 k-points) on 4 vCPUs (AMD EPYC), summing to 36 s.", "Together these used 14 vCPU-minutes."]}}